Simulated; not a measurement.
{"formula": "Cs2CuCl4", "space_group": "Pnma", "property": "sound speeds, the Debye temperature, and rough estimates of the thermal conductivity", "method": {"name": "Christoffel's equation for sound, starting from the crystal as relaxed in r²SCAN+U+rVV10 (U = 3 eV on Cu)", "program": "dft", "run_in": "r²SCAN+U+rVV10", "by_quantity": ["Debye temperature, longitudinal speed of sound, transverse speed of sound: r²SCAN+U+rVV10, from the elastic constants"], "in_general": "The elastic constants, from strained cells in the ground state's own method, give the speeds and the Debye temperature. Cahill's model gives the conductivity of a glass, and Slack's formula a rough one for the crystal, with no scattering calculated and the anharmonicity guessed from Poisson's ratio. In our test on 51 measured crystals, with r²SCAN's elastic constants, Slack's was typically off by a factor of 2.6, either way. The ground state's own program gives the stresses. Our own scripts fit the elastic constants to them, and apply the published formulas."}, "caution": "Some of these results are doubtful; see the notes after them.", "structure": {"cell": {"a": 9.674, "b": 7.489, "c": 12.217}, "sites": [["Cs", "4c", 0.0078, 0.25, 0.17], ["Cs", "4c", 0.1319, 0.25, 0.6055], ["Cu", "4c", 0.2309, 0.25, 0.9189], ["Cl", "4c", 0.0029, 0.25, 0.8789], ["Cl", "4c", 0.3481, 0.25, 0.0776], ["Cl", "8d", 0.2053, 0.0165, 0.3563]], "relaxed_in": "r²SCAN+U+rVV10 (U = 3 eV on Cu)", "starting_structure": "a measured one from the Crystallography Open Database"}, "values": {"longitudinal_sound_speed_of_a_polycrystal_in_km/s": 2.68, "shear_sound_speed_of_a_polycrystal_in_km/s": 1.34, "Debye_mean_of_the_sound_speeds_in_km/s": 1.48, "highest_sound_speed_in_any_direction_in_km/s": 2.94, "lowest_sound_speed_in_any_direction_in_km/s": 0.91, "acoustic_impedance_of_a_polycrystal_in_MRayl": 9.5, "Debye_temperature_from_the_elastic_constants_in_K": 140, "least_lattice_thermal_conductivity_at_300_K_by_Cahill's_model_in_W/(m_K)": 0.29, "lattice_thermal_conductivity_at_300_K_by_Slack's_formula_in_W/(m_K)": 0.2}, "notes_on_the_results": {"notes": ["Sound, from the elastic constants by the DFT code's r²SCAN+U+rVV10: in a polycrystal 2.68 km/s lengthwise and 1.34 in shear, from a bulk modulus of 16.8 GPa, a shear modulus of 6.4 GPa and a density of 3.54 g/cm³. Its acoustic impedance is 9.5 MRayl.", "The three waves' speeds in km/s are 2.94, 1.44 and 1.19 along a; 2.91, 1.19 and 0.91 along b; 2.93, 1.44 and 0.91 along c. Over all directions they range from 0.91 to 2.94.", "Debye temperature: 140 K, from a mean speed of 1.48 km/s, which is over the single crystal's directions and weights the slowest waves most.", "Cahill's model gives 0.29 W/(m K) at 300 K for the conductivity that its lattice would have as a glass, which is roughly the least that it could have.", "Slack's formula gives 0.16 W/(m K) at 300 K, for 28 atoms in the primitive cell and a Grüneisen parameter of 1.99, which is only guessed from Poisson's ratio, 0.33. No scattering of phonons was calculated. That is under the value for a glass, so one of the two estimates has failed here."], "on_the_method": {"caveats": ["Its ground state is ferrimagnetic by opposed spins, unequal in size or number, on sites that are all alike in the starting structure."]}}, "run_times": {"this_calculation": ["r²SCAN+U+rVV10 relaxation in a fixed cell for the elastic constants, 9 runs (28 atoms, 24 k-points, spin-polarised): from 46 s (3 steps) to 6.2 min (5 steps) on 16 vCPUs, summing to 21 min."]}}